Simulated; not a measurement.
{"material": "amorphous Co₈₆Nb₁₄", "nominal_atomic_percent": {"Co": 86.0, "Nb": 14.0}, "how_its_cells_were_made": "The learned potential PET-OMat-S 1.0 cooled 4 melts of about 100 atoms (starting temperature 1800 to 2100 K) at 14 to 49 K/ps, with its pressure corrected to DFT's, to 45% of their starting temperature, and then to 300 K in a few ps. VASP, in r²SCAN at one k-point, with collinear spin from a ferromagnetic start, then relaxed each glass's atoms and volume at 0 K. So fast a quench leaves more disorder than a real glass has, and the composition may really crystallise or unmix.", "cell": "Number 2 of 3. One cell's values scatter about the glass's.", "atoms_in_the_cell": {"Co": 86, "Nb": 14}, "structure": {"method": "A learned potential's quench, relaxed in r²SCAN by VASP.", "cubic_cell_side_angstrom": 10.58, "positions_angstrom": {"Co": [[5.54, 9.71, 5.58], [7.43, 0.42, 1.0], [3.93, 5.37, 2.34], [3.49, 5.02, 4.8], [4.54, 8.93, 7.9], [1.69, 1.43, 0.22], [5.26, 3.47, 4.45], [8.41, 6.18, 4.48], [9.2, 0.43, 7.43], [2.83, 9.37, 3.5], [4.2, 8.66, 10.26], [7.05, 4.04, 6.17], [2.0, 8.4, 7.48], [9.97, 4.62, 3.17], [0.03, 9.12, 8.65], [7.93, 10.26, 5.55], [9.45, 6.94, 2.37], [5.98, 2.29, 0.35], [6.22, 1.7, 2.66], [8.73, 2.02, 5.53], [4.98, 8.23, 3.62], [9.83, 1.03, 0.85], [2.87, 1.54, 6.91], [8.05, 1.59, 9.53], [5.52, 6.89, 1.28], [1.88, 7.91, 10.15], [6.89, 6.76, 6.56], [3.2, 9.93, 6.16], [1.93, 2.85, 8.73], [1.46, 6.5, 6.17], [7.04, 5.14, 8.29], [2.52, 6.86, 3.82], [5.93, 4.05, 2.07], [6.88, 10.06, 3.45], [0.89, 8.33, 2.31], [2.96, 6.41, 8.18], [0.12, 2.4, 3.9], [3.53, 6.19, 10.54], [2.59, 9.9, 1.25], [1.77, 0.62, 4.79], [7.57, 6.32, 0.05], [8.27, 7.5, 8.58], [4.08, 1.96, 9.23], [8.69, 0.93, 3.29], [7.75, 5.38, 2.19], [1.07, 4.56, 5.06], [1.38, 5.23, 9.7], [4.14, 4.42, 8.72], [9.66, 5.05, 0.81], [0.43, 4.63, 7.52], [8.75, 9.95, 9.81], [0.98, 10.42, 6.94], [1.22, 8.75, 5.03], [5.52, 4.83, 10.55], [7.12, 8.17, 4.87], [4.03, 2.85, 2.61], [10.14, 0.14, 5.09], [4.98, 0.63, 7.36], [6.53, 1.5, 5.01], [4.0, 1.16, 0.95], [8.72, 3.32, 7.77], [6.98, 8.63, 10.52], [0.52, 3.13, 1.56], [7.71, 3.96, 10.23], [5.03, 5.25, 6.65], [2.68, 4.2, 6.9], [2.09, 1.55, 2.58], [8.98, 9.4, 1.65], [2.02, 4.1, 3.05], [0.18, 6.7, 4.26], [7.29, 7.8, 2.5], [7.66, 3.53, 3.92], [9.04, 5.85, 6.85], [9.32, 8.84, 3.86], [2.72, 2.75, 4.85], [0.13, 0.86, 9.06], [9.45, 4.17, 5.44], [9.28, 5.37, 9.11], [3.32, 7.71, 1.77], [7.11, 1.57, 7.24], [0.4, 10.54, 2.84], [0.52, 9.82, 0.31], [5.69, 0.13, 9.66], [6.12, 3.02, 8.69], [0.36, 6.86, 8.26], [4.79, 2.86, 6.64]], "Nb": [[5.93, 5.89, 4.1], [1.32, 5.93, 1.56], [7.03, 9.46, 7.8], [5.28, 9.67, 1.6], [3.01, 3.63, 0.47], [5.5, 6.96, 8.94], [4.28, 0.74, 4.1], [10.31, 3.14, 9.8], [4.02, 7.5, 5.94], [9.6, 8.3, 6.39], [9.88, 7.54, 0.0], [2.7, 10.41, 9.03], [8.45, 2.86, 1.68], [0.46, 2.3, 6.6]]}}, "density": {"method": "The volume that VASP's r²SCAN gave after the learned potential's quench.", "known_error": "Against 31 measured amorphous metals it was 3% high on average, and its root-mean-square error in a change was 9%.", "g_per_cm3": 8.93}}